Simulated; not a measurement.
{"formula": "ScRh", "space_group": "Pm-3m", "property": "vacancy", "of": {"defect": "Rh vacancy", "charge": 0}, "method": {"name": "r²SCAN supercell, relaxed in a fixed cell", "program": "dft", "known_error": "In 25 pure metals the vacancy's energy was 0.3 eV from the measured one on average and up to 1.1 eV off; no alloy or metallic compound was checked, and of magnetic compounds only two oxides, whose O vacancies were 0.3 and 0.9 eV too high."}, "notes": ["It is in a supercell of 54 atoms that repeats every 9.6 Å.", "In the compound the chemical potential of Rh is at most its element's, and wherever it is lower, the vacancy costs less by as much."], "structure": {"cell": {"a": 3.21}, "sites": [["Sc", "1a", 0, 0, 0], ["Rh", "1b", 0.5, 0.5, 0.5]], "relaxed_in": "r²SCAN", "starting_structure": "a measured one from the Crystallography Open Database"}, "values": {"formation_energy_with_its_atom_put_in_its_element_eV": 2.58, "the_same_with_no_atom_moved_eV": 2.61, "element_as": "fcc Rh (space group Fm-3m)", "change_of_net_moment_muB": 0.0}, "ground_state": {"method": "r²SCAN", "program": "dft", "energy_above_hull_meV_per_atom": 0, "magnetic_order": "none"}, "notes_on_the_results": {"notes": ["Relaxing moves the nearest atoms: 8 Sc by 0.03 Å inwards; 6 Rh by 0.01 Å outwards.", "A learned potential (PET-OMat) gave DFT its first guess, and found no other low minimum by pushing the atoms around this vacancy."]}, "run_times": {"this_property": ["The learned potential PET-OMat, relaxations of a supercell with a vacancy (53 atoms, 1 defect position): 23 s on 16 vCPUs (AMD EPYC).", "r²SCAN relaxation in a fixed cell, 2 runs (3×3×3 k-mesh, 3 steps): 50 s (53 atoms) and 54 s (54 atoms) on 4 vCPUs.", "r²SCAN single point, 5 runs: from 6 s (2 atoms, 6,912 k-points) to 2.9 min (53 atoms, 3×3×3 k-mesh, spin-polarised) on 4 vCPUs, summing to 5.6 min.", "r²SCAN single point (53 atoms, 256 k-points): 5 s on one H100 GPU.", "Together these used 36 vCPU-minutes and 5 s of an H100.", "Its runs, timed or not, include those on the perfect crystal, but not any shared ones behind its element's energy."]}}